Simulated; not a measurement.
{"series": "A surface atom hands back one end group and leaves with two (the surface: Ge(111), with one H on each top Ge atom; the site: 1; the atom's end groups: H₂Cl; the atom's bonds to the solid: 1; the added atom: Ge)", "what_changes": "the group that moves", "about": "These values are gathered from the members' own records, and the series may have further members that aren't given here. A pair of members is compared in the methods that have both. The methods disagree on it if two put it in opposite orders, each by more than any stated margin, and it's otherwise too close to tell if one is within that margin. Signs are counted likewise. A percentage is null where the mean size is within the margin. Agreement between methods doesn't show that they're right.", "quantities": [{"quantity": "the largest rise on the whole way from the reactants to the products, any desorption included, in eV", "methods_and_checks": ["Plane-wave PAW DFT on slabs in VASP 6.6.1, with no zero-point terms. A learned potential proposed the structures, r²SCAN+rVV10 converged them, and any other method is a single point on those. Against seven measured activation energies of eliminations from silanes, halodisilanes and germanes in the gas, r²SCAN+rVV10 with zero-point terms was off by 0.18 eV on average (8%), and missed our mark on the changes between like reactions (0.28 eV off, or about 100% of their mean size). On those molecules ωB97M-V (7%) and CCSD(T) (5%) met our marks. Taking SiF₂, SiCl₂, GeCl₂ or GeBr₂ out of a whole dimer on a perfect (100) terrace needed about twice the energy that their measured desorption temperatures imply (2.1 eV or 93% more, for an assumed prefactor of 10¹⁴ per second), which missed our mark, so a real face probably loses them by another route. These checks, and any counts of repeated searches, are from calculations in our DFT code, another code. The quickest 26 of 28 steps that were searched afresh in both codes had the same sort of outcome, though in one a search found only a part of the path. Their r²SCAN+rVV10 barriers and other energies differed by a mean 0.018 eV (under 2%), and by at most 0.05 eV but for two reaction energies (0.13 and 0.28 eV), whose searches probably found different products. The other 2 weren't compared. RPBE has no dispersion term, so can put a state that dispersion binds, as it does a large adsorbed molecule, far too high. The methods' agreement is therefore also counted without it. A value “on a cluster” is a hybrid's on the slab, corrected to the named method on a cluster that is cut from it, and so isn't independent of that hybrid's."], "members": [{"member": "Cl", "r²SCAN+rVV10": 2.29, "CCSD(T) on a cluster": 2.23, "HSE06-D3(BJ)": 2.35, "rev-vdW-DF2": 2.04, "RPBE": 1.64, "ωB97M-V on a cluster": 2.12}, {"member": "H", "r²SCAN+rVV10": 1.82, "CCSD(T) on a cluster": 1.82, "HSE06-D3(BJ)": 1.94, "rev-vdW-DF2": 1.58, "RPBE": 1.44, "ωB97M-V on a cluster": 1.72}], "agreement": {"margin": 0.03, "all methods but CCSD(T) on a cluster and RPBE and ωB97M-V on a cluster": {"on_each_member's_sign": {"agree": 2, "disagree": 0}, "on_each_pair's_order": {"agree": 1, "disagree": 0}}, "all methods": {"on_each_member's_sign": {"agree": 2, "disagree": 0}, "on_each_pair's_order": {"agree": 1, "disagree": 0}}, "HSE06-D3(BJ) against r²SCAN+rVV10": {"on_each_member's_sign": {"agree": 2, "disagree": 0}, "on_each_pair's_order": {"agree": 1, "disagree": 0}, "mean_difference": 0.09, "mean_absolute_difference_as_percent_of_the_mean_size": 4.4, "mean_absolute_difference_in_changes_between_members_as_percent_of_their_mean_size": 12.8}, "rev-vdW-DF2 against r²SCAN+rVV10": {"on_each_member's_sign": {"agree": 2, "disagree": 0}, "on_each_pair's_order": {"agree": 1, "disagree": 0}, "mean_difference": -0.245, "mean_absolute_difference_as_percent_of_the_mean_size": 11.9, "mean_absolute_difference_in_changes_between_members_as_percent_of_their_mean_size": 2.1}, "CCSD(T) on a cluster against r²SCAN+rVV10": {"on_each_member's_sign": {"agree": 2, "disagree": 0}, "on_each_pair's_order": {"agree": 1, "disagree": 0}, "mean_difference": -0.03, "mean_absolute_difference_as_percent_of_the_mean_size": 1.5, "mean_absolute_difference_in_changes_between_members_as_percent_of_their_mean_size": 12.8}, "RPBE against r²SCAN+rVV10": {"on_each_member's_sign": {"agree": 2, "disagree": 0}, "on_each_pair's_order": {"agree": 1, "disagree": 0}, "mean_difference": -0.515, "mean_absolute_difference_as_percent_of_the_mean_size": 25.1, "mean_absolute_difference_in_changes_between_members_as_percent_of_their_mean_size": 57.4}, "ωB97M-V on a cluster against r²SCAN+rVV10": {"on_each_member's_sign": {"agree": 2, "disagree": 0}, "on_each_pair's_order": {"agree": 1, "disagree": 0}, "mean_difference": -0.135, "mean_absolute_difference_as_percent_of_the_mean_size": 6.6, "mean_absolute_difference_in_changes_between_members_as_percent_of_their_mean_size": 14.9}}}, {"quantity": "the reaction energy, in eV", "methods_and_checks": ["Plane-wave PAW DFT on slabs in VASP 6.6.1, with no zero-point terms. A learned potential proposed the structures, r²SCAN+rVV10 converged them, and any other method is a single point on those. Against seven measured activation energies of eliminations from silanes, halodisilanes and germanes in the gas, r²SCAN+rVV10 with zero-point terms was off by 0.18 eV on average (8%), and missed our mark on the changes between like reactions (0.28 eV off, or about 100% of their mean size). On those molecules ωB97M-V (7%) and CCSD(T) (5%) met our marks. Taking SiF₂, SiCl₂, GeCl₂ or GeBr₂ out of a whole dimer on a perfect (100) terrace needed about twice the energy that their measured desorption temperatures imply (2.1 eV or 93% more, for an assumed prefactor of 10¹⁴ per second), which missed our mark, so a real face probably loses them by another route. These checks, and any counts of repeated searches, are from calculations in our DFT code, another code. The quickest 26 of 28 steps that were searched afresh in both codes had the same sort of outcome, though in one a search found only a part of the path. Their r²SCAN+rVV10 barriers and other energies differed by a mean 0.018 eV (under 2%), and by at most 0.05 eV but for two reaction energies (0.13 and 0.28 eV), whose searches probably found different products. The other 2 weren't compared. RPBE has no dispersion term, so can put a state that dispersion binds, as it does a large adsorbed molecule, far too high. The methods' agreement is therefore also counted without it. A value “on a cluster” is a hybrid's on the slab, corrected to the named method on a cluster that is cut from it, and so isn't independent of that hybrid's."], "members": [{"member": "Cl", "r²SCAN+rVV10": 2.29, "CCSD(T) on a cluster": 2.23, "HSE06-D3(BJ)": 2.35, "rev-vdW-DF2": 2.04, "RPBE": 1.64, "ωB97M-V on a cluster": 2.12}, {"member": "H", "r²SCAN+rVV10": 1.82, "CCSD(T) on a cluster": 1.82, "HSE06-D3(BJ)": 1.94, "rev-vdW-DF2": 1.58, "RPBE": 1.06, "ωB97M-V on a cluster": 1.72}], "agreement": {"margin": 0.03, "all methods but CCSD(T) on a cluster and RPBE and ωB97M-V on a cluster": {"on_each_member's_sign": {"agree": 2, "disagree": 0}, "on_each_pair's_order": {"agree": 1, "disagree": 0}}, "all methods": {"on_each_member's_sign": {"agree": 2, "disagree": 0}, "on_each_pair's_order": {"agree": 1, "disagree": 0}}, "HSE06-D3(BJ) against r²SCAN+rVV10": {"on_each_member's_sign": {"agree": 2, "disagree": 0}, "on_each_pair's_order": {"agree": 1, "disagree": 0}, "mean_difference": 0.09, "mean_absolute_difference_as_percent_of_the_mean_size": 4.4, "mean_absolute_difference_in_changes_between_members_as_percent_of_their_mean_size": 12.8}, "rev-vdW-DF2 against r²SCAN+rVV10": {"on_each_member's_sign": {"agree": 2, "disagree": 0}, "on_each_pair's_order": {"agree": 1, "disagree": 0}, "mean_difference": -0.245, "mean_absolute_difference_as_percent_of_the_mean_size": 11.9, "mean_absolute_difference_in_changes_between_members_as_percent_of_their_mean_size": 2.1}, "CCSD(T) on a cluster against r²SCAN+rVV10": {"on_each_member's_sign": {"agree": 2, "disagree": 0}, "on_each_pair's_order": {"agree": 1, "disagree": 0}, "mean_difference": -0.03, "mean_absolute_difference_as_percent_of_the_mean_size": 1.5, "mean_absolute_difference_in_changes_between_members_as_percent_of_their_mean_size": 12.8}, "RPBE against r²SCAN+rVV10": {"on_each_member's_sign": {"agree": 2, "disagree": 0}, "on_each_pair's_order": {"agree": 1, "disagree": 0}, "mean_difference": -0.705, "mean_absolute_difference_as_percent_of_the_mean_size": 34.3, "mean_absolute_difference_in_changes_between_members_as_percent_of_their_mean_size": 23.4}, "ωB97M-V on a cluster against r²SCAN+rVV10": {"on_each_member's_sign": {"agree": 2, "disagree": 0}, "on_each_pair's_order": {"agree": 1, "disagree": 0}, "mean_difference": -0.135, "mean_absolute_difference_as_percent_of_the_mean_size": 6.6, "mean_absolute_difference_in_changes_between_members_as_percent_of_their_mean_size": 14.9}}}]}